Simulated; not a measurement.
{"material": "Sb(0001) on Pt₂Si(112) (ThH₂ structure)", "family": "metal films on ceramics with which they would react", "design": {"metal": "Sb(0001)", "substrate": "Pt2Si(112)"}, "interface": "Sb(0001) on Pt₂Si(112) (ThH₂ structure)", "metal_structure": "α-arsenic", "model": "A clean film on a clean face, at 0 K. It is strained to a common cell with at least six of its atoms to a layer, and never to a smaller one or a multiple of that, even where the two lattices match, so it usually meets the face at many different sites. The work of adhesion is the work to part them, or twice the metal's surface energy if that is less. The contact angle follows from it by the Young–Dupré equation.", "method": "r²SCAN+rVV10 with PAW at 450 eV, in the DFT code. The learned potential PET-MAD searched for the face's reconstruction and the film's placing, and DFT relaxed the lowest that it found, with the ceramic's lower half held and the film's outer layers rigid. There is no dipole correction. Each material's crystal and surface energy, and an insulator's band edges, were calculated once beforehand, and aren't among this design's timed runs.", "check_against_measurements": {"summary": "This method failed its check. On 45 pairs that would react, changes in the work of adhesion were 1.3 J/m² from those of liquid drops, mostly read at second hand, where 0.45 was allowed and predicting none gives 0.94. Under half of the large changes had the right sign. The drops' works were divided by 0.78, for temperature. A real drop lies on the products of its reaction, while this film lies on the unreacted crystal. The angle was not scored, and the height and any barrier are unchecked.", "properties": {}}, "warnings": ["To fit the cell, the film is strained by over 7% in one direction, far more than a thick film would hold. The work to part is that strained film's, while the metal's surface energy, which sets the contact angle and caps the work of adhesion, is the unstrained one."], "work_of_adhesion_J_per_m2": 0.6, "work_to_part_J_per_m2": 1.39, "work_to_part_before_sides_relax_J_per_m2": 1.52, "work_to_part_by_PET_MAD_J_per_m2": 1.1, "contact_angle_degrees": 0, "metal_surface_energy_J_per_m2": 0.3, "ceramic_surface_energy_mean_of_both_faces_J_per_m2": 1.81, "first_layer_above_highest_ceramic_atom_angstrom": 2.48, "first_layer_to_nearest_ceramic_atom": {"Sb–Si": {"least_angstrom": 3.34, "mean_angstrom": 3.67}, "Sb–Pt": {"least_angstrom": 2.59, "mean_angstrom": 2.64}}, "in_the_top_angstrom_of_a_cell_of_the_bare_face": "1 Si and 2 Pt", "area_angstrom2": 135.8, "film_principal_strains": [0.0851, -0.0357], "angle_as_laid_between_film_shortest_in_plane_bond_and_face_shortest_repeat_degrees": 27.2, "k_mesh": [3, 2, 1], "crystals": ["Pt₂Si is indexed in I4/mmm, with a = 3.935 Å, c = 5.933 Å, as DFT relaxed it. It started from the Crystallography Open Database's entry 1539010, which PET-MAD relaxed first.", "Sb is indexed in R-3m, with a = 4.328 Å, c = 11.344 Å, as DFT relaxed it. It started from the Crystallography Open Database's entry 9009655, which PET-MAD relaxed first."], "structure_relaxed_by_PET_MAD": {"cell_angstrom": [[0.0, 8.134, 0.0], [-16.693, 0.0, 0.0], [0.0, 0.0, 30.666]], "elements": ["Si", "Si", "Si", "Si", "Si", "Si", "Pt", "Pt", "Pt", "Pt", "Pt", "Pt", "Pt", "Pt", "Pt", "Pt", "Pt", "Pt", "Si", "Si", "Si", "Si", "Si", "Si", "Pt", "Pt", "Pt", "Pt", "Pt", "Pt", "Pt", "Pt", "Pt", "Pt", "Pt", "Pt", "Si", "Si", "Si", "Si", "Si", "Si", "Pt", "Pt", "Pt", "Pt", "Pt", "Pt", "Pt", "Pt", "Pt", "Pt", "Pt", "Pt", "Pt", "Pt", "Pt", "Pt", "Pt", "Pt", "Pt", "Pt", "Pt", "Pt", "Pt", "Pt", "Si", "Si", "Si", "Si", "Si", "Si", "Pt", "Pt", "Pt", "Pt", "Pt", "Pt", "Pt", "Pt", "Pt", "Pt", "Pt", "Pt", "Si", "Si", "Si", "Si", "Si", "Si", "Sb", "Sb", "Sb", "Sb", "Sb", "Sb", "Sb", "Sb", "Sb", "Sb", "Sb", "Sb", "Sb", "Sb", "Sb", "Sb", "Sb", "Sb", "Sb", "Sb", "Sb", "Sb", "Sb", "Sb", "Sb", "Sb", "Sb", "Sb", "Sb", "Sb", "Sb", "Sb", "Sb", "Sb", "Sb", "Sb", "Sb", "Sb", "Sb", "Sb", "Sb", "Sb", "Sb", "Sb", "Sb", "Sb", "Sb", "Sb"], "positions_angstrom": [[-2.785, 2.422, 5.5], [-8.349, 2.422, 5.5], [-13.914, 2.422, 5.5], [-2.785, 6.489, 5.5], [-8.349, 6.489, 5.5], [-13.914, 6.489, 5.5], [-4.129, 0.389, 5.642], [-9.694, 0.389, 5.642], [-15.258, 0.389, 5.642], [-4.129, 4.456, 5.642], [-9.694, 4.456, 5.642], [-15.258, 4.456, 5.642], [-1.443, 0.389, 5.645], [-7.008, 0.389, 5.645], [-12.572, 0.389, 5.645], [-1.443, 4.456, 5.645], [-7.008, 4.456, 5.645], [-12.572, 4.456, 5.645], [-0.001, 0.39, 7.542], [-5.566, 0.39, 7.542], [-11.13, 0.39, 7.542], [-0.001, 4.457, 7.542], [-5.566, 4.457, 7.542], [-11.13, 4.457, 7.542], [-1.387, 2.423, 7.583], [-6.951, 2.423, 7.583], [-12.516, 2.423, 7.583], [-1.387, 6.49, 7.583], [-6.951, 6.49, 7.583], [-12.516, 6.49, 7.583], [-4.179, 2.424, 7.583], [-9.744, 2.424, 7.583], [-15.308, 2.424, 7.583], [-4.179, 6.49, 7.583], [-9.744, 6.49, 7.583], [-15.308, 6.49, 7.583], [-2.782, 2.424, 9.574], [-8.346, 2.424, 9.574], [-13.911, 2.424, 9.574], [-2.782, 6.491, 9.574], [-8.346, 6.491, 9.574], [-13.911, 6.491, 9.574], [-4.173, 0.391, 9.574], [-9.738, 0.391, 9.574], [-15.302, 0.391, 9.574], [-4.173, 4.458, 9.574], [-9.738, 4.458, 9.574], [-15.302, 4.458, 9.574], [-1.391, 0.391, 9.574], [-6.955, 0.391, 9.574], [-12.52, 0.391, 9.574], [-1.391, 4.458, 9.574], [-6.955, 4.458, 9.574], [-12.52, 4.458, 9.574], [-1.386, 2.444, 11.599], [-6.943, 2.428, 11.584], [-12.505, 2.402, 11.572], [-1.382, 6.478, 11.589], [-6.942, 6.492, 11.578], [-12.51, 6.523, 11.586], [-4.183, 2.409, 11.589], [-9.748, 2.454, 11.586], [-15.316, 2.425, 11.579], [-4.18, 6.51, 11.598], [-9.753, 6.468, 11.572], [-15.315, 6.492, 11.584], [-0.018, 0.393, 11.674], [-5.566, 0.394, 11.703], [-11.092, 0.395, 11.687], [0.002, 4.461, 11.705], [-5.544, 4.46, 11.674], [-11.164, 4.462, 11.685], [-4.128, 0.414, 13.707], [-9.694, 0.401, 13.657], [-15.279, 0.405, 13.646], [-4.19, 4.469, 13.698], [-9.738, 4.476, 13.673], [-15.263, 4.47, 13.683], [-1.374, 0.401, 13.7], [-6.992, 0.405, 13.679], [-12.52, 0.408, 13.675], [-1.438, 4.482, 13.708], [-6.978, 4.472, 13.647], [-12.56, 4.467, 13.654], [-2.789, 2.446, 13.567], [-8.348, 2.467, 13.558], [-13.899, 2.416, 13.536], [-2.774, 6.515, 13.568], [-8.356, 6.484, 13.535], [-13.907, 6.532, 13.558], [-14.324, 4.44, 16.227], [-12.14, 8.581, 16.239], [-18.32, 4.499, 16.32], [-16.479, 8.499, 15.998], [-22.474, 4.433, 15.999], [-20.638, 8.569, 16.318], [-26.821, 4.509, 16.236], [-24.64, 8.503, 16.222], [-14.357, 9.874, 17.641], [-12.204, 5.96, 17.671], [-18.444, 9.951, 17.68], [-16.314, 6.026, 17.714], [-22.651, 10.094, 17.709], [-20.513, 5.89, 17.68], [-26.754, 10.026, 17.674], [-24.604, 5.801, 17.639], [-14.268, 7.487, 19.874], [-12.182, 3.42, 19.874], [-18.442, 7.487, 19.874], [-16.355, 3.42, 19.874], [-22.615, 7.487, 19.874], [-20.528, 3.42, 19.874], [-26.788, 7.487, 19.874], [-24.702, 3.42, 19.874], [-14.268, 4.776, 21.385], [-12.182, 8.843, 21.385], [-18.442, 4.776, 21.385], [-16.355, 8.843, 21.385], [-22.615, 4.776, 21.385], [-20.528, 8.843, 21.385], [-26.788, 4.776, 21.385], [-24.702, 8.843, 21.385], [-14.268, 10.199, 23.656], [-12.182, 6.132, 23.656], [-18.442, 10.199, 23.656], [-16.355, 6.132, 23.656], [-22.615, 10.199, 23.656], [-20.528, 6.132, 23.656], [-26.788, 10.199, 23.656], [-24.702, 6.132, 23.656], [-14.268, 7.487, 25.166], [-12.182, 3.42, 25.166], [-18.442, 7.487, 25.166], [-16.355, 3.42, 25.166], [-22.615, 7.487, 25.166], [-20.528, 3.42, 25.166], [-26.788, 7.487, 25.166], [-24.702, 3.42, 25.166]]}, "structure_relaxed_by_DFT": {"cell_angstrom": [[0.0, 8.134, 0.0], [-16.693, 0.0, 0.0], [0.0, 0.0, 30.666]], "elements": ["Si", "Si", "Si", "Si", "Si", "Si", "Pt", "Pt", "Pt", "Pt", "Pt", "Pt", "Pt", "Pt", "Pt", "Pt", "Pt", "Pt", "Si", "Si", "Si", "Si", "Si", "Si", "Pt", "Pt", "Pt", "Pt", "Pt", "Pt", "Pt", "Pt", "Pt", "Pt", "Pt", "Pt", "Si", "Si", "Si", "Si", "Si", "Si", "Pt", "Pt", "Pt", "Pt", "Pt", "Pt", "Pt", "Pt", "Pt", "Pt", "Pt", "Pt", "Pt", "Pt", "Pt", "Pt", "Pt", "Pt", "Pt", "Pt", "Pt", "Pt", "Pt", "Pt", "Si", "Si", "Si", "Si", "Si", "Si", "Pt", "Pt", "Pt", "Pt", "Pt", "Pt", "Pt", "Pt", "Pt", "Pt", "Pt", "Pt", "Si", "Si", "Si", "Si", "Si", "Si", "Sb", "Sb", "Sb", "Sb", "Sb", "Sb", "Sb", "Sb", "Sb", "Sb", "Sb", "Sb", "Sb", "Sb", "Sb", "Sb", "Sb", "Sb", "Sb", "Sb", "Sb", "Sb", "Sb", "Sb", "Sb", "Sb", "Sb", "Sb", "Sb", "Sb", "Sb", "Sb", "Sb", "Sb", "Sb", "Sb", "Sb", "Sb", "Sb", "Sb", "Sb", "Sb", "Sb", "Sb", "Sb", "Sb", "Sb", "Sb"], "positions_angstrom": [[-2.785, 2.422, 5.5], [-8.349, 2.422, 5.5], [-13.914, 2.422, 5.5], [-2.785, 6.489, 5.5], [-8.349, 6.489, 5.5], [-13.914, 6.489, 5.5], [-4.129, 0.389, 5.642], [-9.694, 0.389, 5.642], [-15.258, 0.389, 5.642], [-4.129, 4.456, 5.642], [-9.694, 4.456, 5.642], [-15.258, 4.456, 5.642], [-1.443, 0.389, 5.645], [-7.008, 0.389, 5.645], [-12.572, 0.389, 5.645], [-1.443, 4.456, 5.645], [-7.008, 4.456, 5.645], [-12.572, 4.456, 5.645], [-0.001, 0.39, 7.542], [-5.566, 0.39, 7.542], [-11.13, 0.39, 7.542], [-0.001, 4.457, 7.542], [-5.566, 4.457, 7.542], [-11.13, 4.457, 7.542], [-1.387, 2.423, 7.583], [-6.951, 2.423, 7.583], [-12.516, 2.423, 7.583], [-1.387, 6.49, 7.583], [-6.951, 6.49, 7.583], [-12.516, 6.49, 7.583], [-4.179, 2.424, 7.583], [-9.744, 2.424, 7.583], [-15.308, 2.424, 7.583], [-4.179, 6.49, 7.583], [-9.744, 6.49, 7.583], [-15.308, 6.49, 7.583], [-2.782, 2.424, 9.574], [-8.346, 2.424, 9.574], [-13.911, 2.424, 9.574], [-2.782, 6.491, 9.574], [-8.346, 6.491, 9.574], [-13.911, 6.491, 9.574], [-4.173, 0.391, 9.574], [-9.738, 0.391, 9.574], [-15.302, 0.391, 9.574], [-4.173, 4.458, 9.574], [-9.738, 4.458, 9.574], [-15.302, 4.458, 9.574], [-1.391, 0.391, 9.574], [-6.955, 0.391, 9.574], [-12.52, 0.391, 9.574], [-1.391, 4.458, 9.574], [-6.955, 4.458, 9.574], [-12.52, 4.458, 9.574], [-1.383, 2.43, 11.581], [-6.944, 2.409, 11.566], [-12.505, 2.404, 11.561], [-1.381, 6.472, 11.571], [-6.945, 6.495, 11.565], [-12.509, 6.499, 11.572], [-4.184, 2.404, 11.571], [-9.749, 2.431, 11.572], [-15.312, 2.428, 11.566], [-4.182, 6.497, 11.581], [-9.753, 6.472, 11.561], [-15.314, 6.475, 11.566], [-0.01, 0.385, 11.609], [-5.563, 0.384, 11.648], [-11.1, 0.384, 11.629], [-0.002, 4.451, 11.65], [-5.554, 4.452, 11.609], [-11.158, 4.451, 11.628], [-4.143, 0.379, 13.642], [-9.697, 0.387, 13.612], [-15.264, 0.383, 13.564], [-4.177, 4.44, 13.61], [-9.743, 4.45, 13.604], [-15.266, 4.457, 13.622], [-1.389, 0.373, 13.608], [-6.992, 0.39, 13.62], [-12.514, 0.382, 13.605], [-1.423, 4.446, 13.642], [-6.994, 4.451, 13.562], [-12.559, 4.454, 13.611], [-2.792, 2.41, 13.558], [-8.349, 2.438, 13.552], [-13.895, 2.403, 13.532], [-2.773, 6.478, 13.558], [-8.362, 6.469, 13.531], [-13.908, 6.504, 13.551], [-14.323, 4.43, 16.164], [-12.093, 8.56, 16.157], [-18.282, 4.477, 16.252], [-16.506, 8.485, 15.901], [-22.458, 4.417, 15.902], [-20.687, 8.545, 16.251], [-26.879, 4.491, 16.152], [-24.654, 8.492, 16.157], [-14.358, 9.798, 17.513], [-12.217, 5.946, 17.58], [-18.466, 9.893, 17.567], [-16.309, 6.026, 17.605], [-22.664, 10.089, 17.601], [-20.502, 5.831, 17.569], [-26.754, 10.016, 17.582], [-24.613, 5.727, 17.509], [-14.267, 7.52, 19.779], [-12.181, 3.453, 19.779], [-18.44, 7.52, 19.779], [-16.354, 3.453, 19.779], [-22.614, 7.52, 19.779], [-20.527, 3.453, 19.779], [-26.787, 7.52, 19.779], [-24.7, 3.453, 19.779], [-14.267, 4.808, 21.289], [-12.181, 8.875, 21.289], [-18.441, 4.808, 21.289], [-16.354, 8.875, 21.289], [-22.614, 4.808, 21.289], [-20.527, 8.875, 21.289], [-26.787, 4.808, 21.289], [-24.7, 8.875, 21.289], [-14.267, 10.231, 23.56], [-12.181, 6.164, 23.56], [-18.441, 10.231, 23.56], [-16.354, 6.164, 23.56], [-22.614, 10.231, 23.56], [-20.527, 6.164, 23.56], [-26.787, 10.231, 23.56], [-24.7, 6.164, 23.56], [-14.267, 7.52, 25.071], [-12.181, 3.453, 25.071], [-18.44, 7.52, 25.071], [-16.354, 3.453, 25.071], [-22.614, 7.52, 25.071], [-20.527, 3.453, 25.071], [-26.787, 7.52, 25.071], [-24.7, 3.453, 25.071]]}, "work_of_adhesion_is_capped": "The calculated work to part is larger than the metal's own work of cohesion, so the work of adhesion is the latter. The work to part is the interface's, and a margin of under about 0.1 J/m² doesn't settle which would break first.", "notes_on_the_results": {"warnings": ["By PET-MAD's energies of known phases, these two would react, by 0.14 eV an atom. This is their contact before any new phase has grown."]}, "run_times": ["search of a film's placings with PET-MAD (138 atoms): 99 s on 16 vCPUs (AMD EPYC).", "r²SCAN+rVV10 relaxation of a slab, 5 runs (48 to 138 atoms): 39 to 276 s each on 16 vCPUs (AMD EPYC, Intel Xeon)."]}